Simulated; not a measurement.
{"step": "CHCHN* → CCHN* + H*", "face": "NiAl(110)", "about": "Part of a network of reactions for the thermal atomic layer deposition of NiAl on itself. The slab was cut from the crystal at rev-vdW-DF2's lattice (a = 2.881 Å), and is 6.2 Å thick, with its lowest 50% of atoms held and Al and Ni outermost. In rev-vdW-DF2 it had the lowest surface energy of 8 endings of 5 low-index faces that aren't polar, each in its smallest cell, at chemical potentials midway between those of the film's equilibria with its two neighbouring solids. In rev-vdW-DF2's tests of this slab with Cl, CO and an adatom, a finer k-mesh than the energies' moved an energy of adsorption by up to 0.02 eV (1.2%), a wider cell (where the site was the same) by 0.01 eV (1.1%), and more held layers by 0.04 eV (2.9%), where the percentages are of those energies' mean size.", "method": "Plane-wave PAW DFT in our DFT code. rev-vdW-DF2 made the structures and vibrations, from starts that learned potentials proposed, and r²SCAN+rVV10, optB88-vdW and RPBE are single points on those structures. optB88-vdW is close kin to rev-vdW-DF2, so their agreement shows little, and RPBE has no dispersion, so it binds large fragments too weakly. A star marks what is adsorbed. Each fragment is alone in its cell on a clean face, where a film that grows is crowded and rough. Energies are electronic, with no zero-point energy unless they say so. The slab is Al32Ni32, with its lowest 32 atoms held, in a cell of 0.94 nm² by 22.5 Å, with a dipole correction. Its k-mesh is 2×2 shifted for structures and 3×3 for energies, which are extrapolated from a Gaussian smearing of 0.2 eV. Each energy had a search for lower electronic states. rev-vdW-DF2's also tested for a magnet, and the other methods have spin only where it found one. Wavenumbers are with the slab held still, so by the reduced mass the stretch of a bond to one of its atoms is too low, by up to about half where that atom is much the lighter. Reactants and products are each at their lowest found, and apart, from runs that aren't among those timed here. Atoms count as bonded within 1.22 times the sum of their covalent radii plus 0.1 Å, and hollows of different stacking aren't told apart.", "search": "The learned potential PET-MAD began 18 scans and 40 guesses with the bonds half made, and refined the lowest, which it also tried at 24 other places. Another learned potential climbed from 32 copies of the lowest tops. DFT tried 1 of the lowest paths, and a lower one may exist. Moves between sites and conformers are taken to be faster than the step. One calculator jumped between all these structures, which is the likely cause of any warning on its trajectory's energy.", "known_errors": ["Against 15 barriers of small molecules on Ru, Rh, Ir and NiAl, derived from measurements (three are those of functionals that match molecular beams, one of them RPBE), the mean absolute error was 0.41 eV (46% of the mean size) in rev-vdW-DF2, 0.50 (55%) in r²SCAN+rVV10, 0.35 (39%) in optB88-vdW and 0.16 (18%) in RPBE. On average rev-vdW-DF2 put the 7 from the gas 0.56 eV (77%) too low, the 5 splittings on the surface 0.29 eV (31%) too low and the 3 recombinations 0.28 eV (22%) too high. In rev-vdW-DF2, 29 differences between them of over 0.2 eV (0.87 on average) were 58% off, and 86% had the right sign. So rev-vdW-DF2 missed our pass mark (0.2 eV and 25%, with differences under 50% off and 85% right in sign). RPBE met it. Trends between faces are barely tested. No measured case had a halogen, a precursor or a large ligand, or was on Mo or a silicide.", "A random 162 steps were searched again on PET-MAD alone, about three times as hard and from another seed. In rev-vdW-DF2 its top was over 0.1 eV lower (about 14% of a typical barrier) in 24, and that much higher in 11. Only 10 of the lower ones were converged saddles that lead to the products, and those were at most 0.5 eV lower.", "As a test of the program alone, VASP made r²SCAN+rVV10 single points on the same structures for 1099 steps of smaller fragments without spin. Its barriers differed from our DFT code's by a mean 0.004 eV (0.6% of their mean size), and by at most 0.03."], "outcome": "The top is a saddle that was converged on DFT's forces, with a negative curvature along its mode. DFT relaxations from its two sides gave the structures before and after it. Those could stop at 0.05 eV/Å, so either may be a shelf and no true minimum.", "top_above_the_reactants_eV": {"rev-vdW-DF2": 1.0, "r²SCAN+rVV10": 1.01, "optB88-vdW": 1.05, "RPBE": 1.1, "range": "0.10 eV, 10% of their mean size (0.05 eV without RPBE)"}, "reaction_energy_eV": {"rev-vdW-DF2": 0.5, "r²SCAN+rVV10": 0.45, "optB88-vdW": 0.54, "RPBE": 0.6, "range": "0.15 eV, 29% of their mean size (0.09 eV without RPBE)", "signs": "agree"}, "rates": {"about": "By transition-state theory, at kT/h over the highest in free energy of the top and the two sides, with no tunnelling, diffusion or count of equivalent paths. Where two fragments meet, a constant is per site, and is to be multiplied by both coverages. The adsorbate's atoms vibrate harmonically on a rigid slab, with imaginary modes and those under 50 cm⁻¹ raised to that, which understates the entropy of what is loosely bound.", "°C": [200, 300, 400], "forward": {"rev-vdW-DF2_zero_point_change_to_the_top_eV": -0.14, "rev-vdW-DF2_prefactor_over_the_top_at_300_°C_per_s": "8.1e+12", "log10_rate_constant_per_s": {"rev-vdW-DF2": [3.6, 5.3, 6.5], "r²SCAN+rVV10": [3.6, 5.3, 6.4], "optB88-vdW": [3.1, 4.9, 6.1], "RPBE": [2.6, 4.4, 5.8], "range": [1.0, 0.9, 0.7], "range_without_RPBE": [0.5, 0.4, 0.4]}}, "backward": {"rev-vdW-DF2_zero_point_change_to_the_top_eV": -0.01, "rev-vdW-DF2_prefactor_over_the_top_at_300_°C_per_s": "9.3e+12", "log10_rate_constant_per_s": {"rev-vdW-DF2": [7.7, 8.6, 9.3], "r²SCAN+rVV10": [7.1, 8.1, 8.9], "optB88-vdW": [7.6, 8.5, 9.2], "RPBE": [7.7, 8.6, 9.3], "range": [0.6, 0.5, 0.4], "range_without_RPBE": [0.6, 0.5, 0.4]}}}, "in_rev-vdW-DF2": {"apart": {"CHCHN*": "C to 1 Al and 2 Ni; C to 1 Ni; N to 2 Al and 1 Ni", "CCHN*": "C to 1 Al and 2 Ni; C to 1 Ni; N to 2 Al and 1 Ni", "H*": "H to 1 Al and 2 Ni"}, "along_the_path": {"before": {"eV_against_the_top_on_the_structures_mesh": -0.41, "parting_C1–H2_Å": 1.16, "bonded": "C to 1 Al and 2 Ni; H to 1 Ni; C to 1 Ni; N to 2 Al and 1 Ni"}, "top": {"eV_against_the_top_on_the_structures_mesh": 0.0, "parting_C1–H2_Å": 1.71, "bonded": "C to 1 Al and 2 Ni; H to 1 Ni; C to 1 Ni; N to 2 Al and 1 Ni"}, "after": {"eV_against_the_top_on_the_structures_mesh": -0.46, "parting_C1–H2_Å": 3.05, "bonded": "C to 1 Al and 2 Ni; H to 1 Al and 2 Ni; C to 1 Ni; N to 2 Al and 1 Ni"}}, "at_the_top": {"bonds_to_the_slab_Å": {"C1–Al(s)": [1.95], "C1–Ni(s)": [1.96, 2.11], "H2–Ni(s)": [1.5], "C3–Ni(s)": [1.99], "N5–Al(s)": [1.93, 1.97], "N5–Ni(s)": [2.04]}, "own_bonds_Å": {"C1–C3": 1.42, "C3–H4": 1.1, "C3–N5": 1.39}, "bader_charge_e": -2.23, "bader_charges_e": {"C1": -0.9, "H2": -0.11, "C3": 0.32, "H4": 0.07, "N5": -1.61}, "work_function_eV": {"clean": 4.89, "with_it": 4.62}, "d_band_centre_of_the_bonded_atoms_when_clean_eV": -1.53, "largest_move_of_a_slab_atom_Å": 0.28, "wavenumbers_cm-1": "717i 297 322 395 408 423 474 528 726 849 1107 1160 1284 1859 3023", "structure_Å": "C1 0.00 0.00 1.15; H2 1.67 0.30 1.32; C3 -0.03 -1.30 1.73; H4 -0.76 -1.60 2.49; N5 0.84 -2.24 1.21; Al(s) -1.36 0.98 0.15; Ni(s) -0.47 -1.55 -0.19; Ni(s) 1.33 0.83 -0.04; Al(s) 2.24 -1.60 0.04; Al(s) 0.50 -3.88 0.18"}}, "run_times": ["a search for a fragment's poses with the learned potential PET-MAD (69 atoms): 331 s on 16 vCPUs (AMD EPYC).", "a search for a step's saddles with the learned potential PET-MAD (69 atoms): 539 s on 16 vCPUs (Intel Xeon).", "rev-vdW-DF2 search for a saddle and its ends in our DFT code, with the learned potential PET-MAD choosing the steps (69 atoms): 395 s on 16 vCPUs (AMD EPYC).", "rev-vdW-DF2 relaxation of a slab in our DFT code (64 atoms): 23 s on 16 vCPUs (AMD EPYC).", "rev-vdW-DF2 single point on a slab in our DFT code, with a search for lower electronic states, 3 runs (64 to 69 atoms): 11 to 195 s each on 16 vCPUs (AMD EPYC).", "r²SCAN+rVV10 single point on a slab in our DFT code, with a search for lower electronic states, 2 runs (64 to 69 atoms): 71 to 95 s each on 16 vCPUs (AMD EPYC).", "optB88-vdW single point on a slab in our DFT code, with a search for lower electronic states, 2 runs (64 to 69 atoms): 18 to 39 s each on 16 vCPUs (AMD EPYC).", "RPBE single point on a slab in our DFT code, with a search for lower electronic states, 2 runs (64 to 69 atoms): 17 to 28 s each on 16 vCPUs (AMD EPYC).", "searches for saddles and their ends with a learned potential, and not DFT (69 atoms): 23 s on one shared H100.", "rev-vdW-DF2 force constants of an adsorbate by finite differences in our DFT code (69 atoms): 356 s on 16 vCPUs (AMD EPYC)."]}